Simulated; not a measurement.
{"formula": "PdSn6Bi2", "space_group": "P-62m", "property": "relaxed structure and formation energy", "method": {"name": "r²SCAN+rVV10", "program": "our DFT code"}, "notes": ["A learned potential took the relaxation's first steps, and DFT finished it. No distortion of lower symmetry was looked for, except any that an order of spins or orbitals brings, so the crystal may be unstable against one.", "The values with spin–orbit coupling rest on a further run, with no atom moved. All the others leave it out. In our tests on six compounds, our DFT code and VASP differed by 0.01 eV per atom on average in the coupling's effect on the formation energy.", "The hull is built from a list of measured and predicted phases of these elements, in the same method. Most of those were relaxed by a learned potential and then loosely by DFT, which in a few left the potential's cell as it was.", "In our tests the cohesive energies of 22 transition metals missed by 0.4 eV per atom on average, and a compound carries its elements' errors in proportion.", "Without spin–orbit coupling, which lowers free atoms of Tl, Pb, Bi and Po, the cohesive energy is too high.", "The states at the Fermi level are averaged over about 0.1 eV.", "A label such as Sn1 counts that element's sites, in the structure's order.", "The formation energy is relative to fcc Pd (ferromagnetic in r²SCAN+rVV10, unlike the real metal; the moments lower that metal by about 10 meV per Pd atom), grey Sn and rhombohedral Bi.", "Our list of phases has no other structure of this formula, so none was compared."], "caution": "Some of these results are doubtful; see the notes after them.", "structure": {"cell": {"a": 8.157, "c": 4.229}, "sites": [["Pd", "1a", 0, 0, 0], ["Sn", "3f", 0.3543, 0, 0], ["Sn", "3g", 0.767, 0, 0.5], ["Bi", "2d", "1/3", "2/3", 0.5]], "relaxed_in": "r²SCAN+rVV10", "before_relaxation": {"source": "a calculated one from the Alexandria database", "space_group": "P-62m", "cell": {"a": 8.229, "c": 4.295}, "sites": [["Pd", "1a", 0, 0, 0], ["Sn", "3f", 0.3577, 0, 0], ["Sn", "3g", 0.7668, 0, 0.5], ["Bi", "2d", "1/3", "2/3", 0.5]]}}, "values": {"formation_energy_eV_per_atom": -0.001, "energy_above_hull_meV_per_atom": 121, "cohesive_energy_eV_per_atom": 3.37, "band_gap_eV": 0.0, "states_at_fermi_level_per_eV_per_atom": 0.41, "unenhanced_sommerfeld_coefficient_mJ_per_K2_per_mol_of_atoms": 0.96, "density_g_per_cm3": 8.43, "volume_Å3_per_atom": 27.07, "magnetic_order": "none", "formation_energy_with_spin_orbit_eV_per_atom": 0.01, "band_gap_with_spin_orbit_eV": 0.0, "states_at_fermi_level_with_spin_orbit_per_eV_per_atom": 0.42, "dimensions_of_bonding": 3, "is_polar": false, "nearest_neighbours_Å": {"Pd–Sn": 2.84, "Sn–Bi": 3.21}, "neighbours": {"Pd": "9 Sn (6 at 2.84 and 3 at 2.89 Å) [tricapped trigonal prism]", "Sn1": "1 Pd at 2.89 Å, 4 Sn at 3.31 Å and 4 Bi at 3.38 Å", "Sn2": "2 Pd at 2.84 Å (96° apart), 2 Bi at 3.21 Å and 6 Sn (2 at 3.29 and 4 at 3.31 Å)", "Bi": "9 Sn (3 at 3.21 and 6 at 3.38 Å)"}, "lowest_mixture_of_other_formulas": [{"formula": "Sn", "share_of_atoms": 0.444}, {"formula": "PdSn2", "space_group": "I4_1/acd", "share_of_atoms": 0.333, "formation_energy_eV_per_atom": -0.367, "structure_is_from": "the Materials Project"}, {"formula": "Bi", "share_of_atoms": 0.222}], "energy_above_that_mixture_meV_per_atom": 121}, "notes_on_the_results": {"notes": ["In a separate calculation of its elastic constants at 0 K, a strain lowered the structure's energy, so it came out mechanically unstable. These values are for it undistorted.", "No lower state came from starting with parallel or opposed spins."], "on_the_method": {"known_error": "On compounds with a large volume per atom in our tests, it missed measured formation enthalpies by 0.06 eV per atom and volumes by 1.7% on average. Its competing phases and elements may have used any of our builds. Put on one zero, their energies agreed within 0.13 meV per atom in nine of ten, but about one magnetic run in fifty ended in another state."}}, "run_times": {"relaxation_and_ground_state": ["The learned potential PET-MAD, first guess at the structure, which DFT may not use (9 atoms): 9 s on 4 vCPUs (AMD EPYC).", "Our DFT code, r²SCAN+rVV10 single point, 7 runs (9 atoms): from 11 s (225 k-points, light settings) to 19 s (225 k-points, spin-polarised, light settings) on 4 vCPUs (AMD EPYC), summing to 1.9 min.", "Our DFT code, r²SCAN+rVV10 single point, 4 runs (spin-polarised, light settings): from 9 s (9 atoms, 225 k-points) to 32 s (18 atoms, 162 k-points) on 16 vCPUs (AMD EPYC), summing to 74 s.", "Our DFT code, r²SCAN+rVV10 relaxation (9 atoms, 225 k-points, 4 steps): 8 s on 16 vCPUs (AMD EPYC).", "Our DFT code, r²SCAN+rVV10 single point with band energies (9 atoms, 225 k-points, bands at 98 k-points): 13 s on 16 vCPUs (AMD EPYC).", "Our DFT code, r²SCAN+rVV10 single point with density of states (9 atoms, 112 k-points, 896-point k-mesh for the density of states): 13 s on 16 vCPUs (AMD EPYC).", "Our DFT code, r²SCAN+rVV10+SOC single point with density of states (9 atoms, 112 k-points, 896-point k-mesh for the density of states): 24 s on 16 vCPUs (AMD EPYC).", "Together these used 43 vCPU-minutes."]}}